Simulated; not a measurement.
{"formula": "CaV2O6·4H2O", "space_group": "P-1", "property": "effective masses", "method": {"name": "r²SCAN without spin–orbit coupling or phonons, as the bare bands' conductivity masses, averaged over each edge's carriers at 300 K", "program": "The DFT code and BoltzTraP2 26.3.1"}, "notes": ["A carrier's mass is the harmonic mean over directions.", "The distance to the next band is the least at one k-point, among the states within 0.1 eV of the edge.", "Values are capped at 50 mₑ. A heavier mass is only rough, and the interpolation's noise can make it far too light.", "Coordinates of k are in the reciprocal axes of the conventional cell.", "The remaining notes are on the crystal's structure and ground state.", "In our tests on thirteen oxides of pentavalent V, the gap in r²SCAN was from 13% narrower than the measured one to 30% wider, and more often wider."], "caution": "Some of these results are doubtful; see the notes after them.", "values": {"electron_mass_mₑ": 8.8, "electron_masses_by_direction_mₑ": {"at 5° from a": 3.2, "at 7° from the normal to the ab plane": 40, "at 17° from the normal to the ac plane": "over 50"}, "electron_density_of_states_mass_mₑ": 14, "effective_density_of_conduction_states_at_300_K_per_cm3": 1.3e+21, "conduction_bottom_at": "near k = (−0.1, 0.36, 0.18)", "distance_to_the_next_conduction_band_eV": 0.0, "hole_mass_mₑ": 3.8, "hole_masses_by_direction_mₑ": {"along a": 1.3, "at 10° from c": 30, "at 2° from the normal to the ac plane": "over 50"}, "hole_density_of_states_mass_mₑ": 6.9, "effective_density_of_valence_states_at_300_K_per_cm3": 4.6e+20, "valence_top_at": "zone-boundary point k = (0.5, 0.5, 0)", "distance_to_the_next_valence_band_eV": 0.17}, "structure": {"cell": {"a": 6.855, "b": 8.402, "c": 8.684, "alpha": 66.19, "beta": 78.64, "gamma": 65.87}, "sites": [["Ca", "2i", 0.1518, 0.3388, 0.3493], ["V", "2i", 0.1054, 0.1191, 0.8309], ["V", "2i", 0.3629, 0.9376, 0.1694], ["O", "2i", 0.0162, 0.6646, 0.1822], ["O", "2i", 0.0791, 1.0059, 0.1156], ["O", "2i", 0.1197, 0.6834, 0.779], ["O", "2i", 0.182, 0.1259, 0.636], ["O", "2i", 0.2122, 0.5152, 0.5085], ["O", "2i", 0.3065, 0.0297, 0.316], ["O", "2i", 0.2992, 0.3821, 0.064], ["O", "2i", 0.3772, 0.0133, 0.9164], ["O", "2i", 0.4513, 0.71, 0.264], ["O", "2i", 0.4586, 0.7857, 0.6159], ["H", "2i", 0.0483, 0.7883, 0.8183], ["H", "2i", 0.2479, 0.7048, 0.7152], ["H", "2i", 0.2295, 0.4909, 0.9664], ["H", "2i", 0.2832, 0.5941, 0.4219], ["H", "2i", 0.3185, 0.4325, 0.5949], ["H", "2i", 0.4324, 0.3129, 0.0199], ["H", "2i", 0.4174, 0.8507, 0.4973], ["H", "2i", 0.3967, 0.8939, 0.6514]], "relaxed_in": "r²SCAN", "starting_structure": "a measured one from the Crystallography Open Database"}, "ground_state": {"method": "r²SCAN", "program": "dft", "energy_above_hull_meV_per_atom": 4, "magnetic_order": "none"}, "notes_on_the_results": {"notes": ["Electrons, whose edge lies at a point near k = (−0.1, 0.36, 0.18): 3.24 mₑ at 5° from a, 39.7 at 7° from the normal to the ab plane and 130 at 17° from the normal to the ac plane, with a harmonic mean of 8.78. Their density-of-states mass, with all bands and valleys, is 13.7 mₑ. At the edge's own wavevector, the next band lies 0.10 eV higher. Among the states within 0.1 eV of the edge, that vertical distance falls to zero.", "Holes, whose edge lies at the zone-boundary point k = (0.5, 0.5, 0): 1.33 mₑ along a, 30.1 at 10° from c and 380 at 2° from the normal to the ac plane, with a harmonic mean of 3.81. Their density-of-states mass, with all bands and valleys, is 6.94 mₑ. At the edge's own wavevector, the next band lies 0.32 eV lower. Among the states within 0.1 eV of the edge, that vertical distance falls to about 0.17 eV."], "on_the_method": {"known_error": "We have no test on bands as narrow as its electrons' and holes', whose masses depend strongly on the functional, and whose real carriers often hop as small polarons."}}, "run_times": {"this_property": ["r²SCAN single point with band energies, 6 runs (42 atoms, 36 k-points): from 8 s (bands at 1 k-point) to 42 s (bands at 320 k-points) on 16 vCPUs (AMD EPYC), summing to 2.9 min.", "BoltzTraP2, band interpolation and Boltzmann transport (42 atoms, 12 bands, 574 irreducible k-points): 9 s on 4 vCPUs (Intel Xeon).", "Together these used 46 vCPU-minutes."]}}